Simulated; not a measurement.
{"formula": "YTi2Ga4", "space_group": "I4/mmm", "property": "optical response and colour of a metal", "method": {"name": "r²SCAN", "program": "dft", "known_error": "In our tests on 21 metals, its reflectance near 633 nm missed the measured one by 4 percentage points in the median, but by 19 to 28 in copper, TiN and AuAl₂, and in an earlier test by 38 in VN."}, "notes": ["The spectrum is that of independent particles, without local fields or spin–orbit coupling. The free electrons' damping isn't calculated, but taken as 0.1 eV. The transitions between bands are smeared by 0.1 eV, and their lifetimes, which would smooth peaks and dips, are left out.", "A reflectance is a flat surface's at normal incidence, and the colour is that of its mirror reflection in daylight. They and ε are means over polarisations. The film is free-standing and has that mean ε, and the sunlight is AM1.5G. The sphere is far smaller than the wavelength, and a value for a range is a mean over photon energy.", "These are the figures of the magnetic order that is given, and can change much with that order. The plasma energy and colour can be far off if the moments are false.", "The lowest plasmon is taken as the first energy at which ε₁ rises through zero with an ε₂ under 2, or under 5 if that zero is sharp. The strongest peak of energy loss can lie far higher. Over 8 eV ε₁ often grazes zero, so the plasmon can be many eV wide, and another zero could have counted. Its energy hasn't been tested against measurement.", "The remaining notes are on the crystal's structure and ground state.", "r²SCAN can give a metal moments that are too large, or that the real one lacks, and can choose the wrong order."], "values": {"unscreened_plasma_energy_of_free_electrons_eV": 2.73, "least_unscreened_plasma_energy_over_polarisations_eV": 2.5, "polarisation_of_plasmon_and_onset": "along c", "lowest_plasmon_eV": 15.26, "interband_onset_eV": null, "reflectance_percent": {"450 nm": 48, "550 nm": 49, "633 nm": 52, "650 nm": 53}, "permittivity_at_633_nm": {"ε1": 4.2, "ε2": 21}, "interband_ε2": {"0.5 eV": 56, "0.75 eV": 42, "1 eV": 29, "1.25 eV": 21, "1.5 eV": 18, "2 eV": 21, "3 eV": 13, "5 eV": 13}, "colour_CIELAB": {"L*": 76, "a*": 0, "b*": 2, "C*": 2}, "sunlight_absorbed_by_an_opaque_piece_percent": 47, "daylight_through_a_10_nm_film_percent": 23, "width_of_hyperbolic_range_eV": 0.0, "absorption_of_a_small_sphere_in_water_um2_per_um3": {"400 to 700 nm": 14, "700 to 1350 nm": 5.4}, "mean_interband_ε2_from_800_to_2500_nm": 32}, "structure": {"cell": {"a": 6.681, "c": 5.547}, "sites": [["Y", "2a", 0, 0, 0], ["Ti", "4d", 0, 0.5, 0.25], ["Ga", "8h", 0.3056, 0.3056, 0]], "relaxed_in": "r²SCAN", "starting_structure": "a measured one from the Crystallography Open Database"}, "ground_state": {"method": "r²SCAN", "program": "dft", "energy_above_hull_meV_per_atom": 24, "magnetic_order": "antiferromagnetic"}, "notes_on_the_results": {"notes": ["The free electrons' plasma energy is 2.73 eV (2.5 across c and 3.1 along c). The plasmon is given for light polarised along c, where the crystal conducts best. That polarisation's ε₁ first rises through zero at 1.07 eV, but with an ε₂ of 23 that is too damped to count as a plasmon. The lowest zero that is sharp, or has little loss, is the plasmon at 15.26 eV.", "For light polarised along c, the ε₂ of the transitions between bands is already over 1 at 0.3 eV, the lowest energy that is looked at, so no onset is given. A clear window, in which it stays under 1 just above the plasmon, is looked for only where the plasmon lies under 5 eV.", "The absorption of a small sphere of it in water has no strong, clear peak between 0.5 and 5 eV, but rises to 42 μm² per μm³ by 5 eV. The sphere's plasmon needs ε₁ near −3.5 and a small ε₂.", "From 4.03 eV to 4.86 eV, ε₁ is negative for one polarisation and positive for another, and that is the widest of several such stretches. But to count as hyperbolic it has to be larger in size than ε₂ in both, and no such range is 0.05 eV wide. Within that stretch it comes nearest at 4.35 eV, where ε is 2.7 + 14i across c and −2.8 + 14i along c."]}, "run_times": {"this_property": ["r²SCAN single point with independent-particle optics (14 atoms, 360 k-points, 103 empty bands, spin-polarised): 34 min on 16 vCPUs (AMD EPYC)."]}}